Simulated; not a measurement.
{"formula": "YFeGe2O7", "space_group": "C2/m", "property": "band gap", "method": {"name": "HSE06, without phonons or spin–orbit coupling", "program": "dft", "known_error": "In our tests on 44 magnetic insulators of 3d metals, HSE06 missed the measured gap, mostly an edge of absorption, by 0.7 eV on average, and was usually too wide."}, "notes": ["Whether the gap is direct is judged in the zone of the magnetic cell, which is twice as large as the crystal's primitive cell and folds its bands.", "Excitations within a partly filled d shell can absorb light far below this gap.", "The remaining notes are on the crystal's structure and ground state.", "r²SCAN+U can choose the wrong magnetic order, or give one to a crystal that really has none."], "values": {"band_gap_eV": 4.17, "gap_type": "indirect, but nearly direct", "least_direct_gap_eV": 4.2, "sizes_of_the_largest_moments_within_atomic_spheres_μB": {"Fe": 4.05}}, "structure": {"cell": {"a": 10.771, "b": 8.51, "c": 6.712, "beta": 117.62}, "sites": [["Y", "4g", 0, 0.2113, 0], ["Fe", "4h", 0, 0.3034, 0.5], ["Ge", "4i", 0.2208, 0, 0.5158], ["Ge", "4i", 0.3004, 0, 0.0705], ["O", "4i", 0.1302, 0, 0.0296], ["O", "4i", 0.3163, 0, 0.814], ["O", "4i", 0.3674, 0, 0.4641], ["O", "8j", 0.1121, 0.3218, 0.8298], ["O", "8j", 0.1123, 0.1651, 0.4034]], "relaxed_in": "r²SCAN+U (U = 2.5 eV on Fe)", "starting_structure": "a calculated one from the Materials Project"}, "ground_state": {"method": "r²SCAN+U", "program": "dft", "energy_above_hull_meV_per_atom": 24, "band_gap_eV": 3.06, "magnetic_order": "antiferromagnetic"}, "run_times": {"this_property": ["HSE06 single point with band energies (44 atoms, 15 k-points, bands at 6 k-points, spin-polarised): 86 s on 32 vCPUs (Intel Xeon)."]}}